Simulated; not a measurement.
{"formula": "HoCuIn", "space_group": "P-62m", "property": "relaxed structure and formation energy", "method": {"name": "r²SCAN", "program": "our DFT code", "known_error": "On compounds of trivalent lanthanides with 4f in the core in our tests, it missed measured volumes by 1.5% and five formation enthalpies by 0.1 eV per atom on average. Its competing phases and elements may have used one too. Put on one zero, their energies agreed within 0.13 meV per atom in nine of ten, but about one magnetic run in fifty ended in another state."}, "notes": ["A learned potential took the relaxation's first steps, and DFT finished it. No distortion of lower symmetry was looked for, except any that an order of spins or orbitals brings, so the crystal may be unstable against one.", "The hull is built from a list of measured and predicted phases of these elements, in the same method. Most of those were relaxed by a learned potential and then loosely by DFT, which in a few left the potential's cell as it was.", "The states at the Fermi level are averaged over about 0.1 eV.", "A label such as Cu1 counts that element's sites, in the structure's order.", "The formation energy is relative to hcp Ho (taken without spin, though weak 5d moments would lower it by about 20 meV per atom), fcc Cu and tetragonal In.", "Our list of phases has no other structure of this formula, so none was compared.", "Ho is calculated as trivalent, with its 4f electrons held in the core, so their moment and levels are left out. Its PAW file is pslibrary's, regenerated with an added f projector that was set by agreement with VASP.", "Holding 4f in the core leaves false steps in formation energy from one lanthanide to the next. The energy above the hull mostly cancels these steps. A frozen 4f shell overstates the lanthanides' contraction. In our r²SCAN tests against measured cells, insulators' volumes were typically 2% too large with Pr or Nd and 1 to 2% too small with Dy to Tm, against 0.5% too large with Y, La or Lu."], "values": {"formation_energy_eV_per_atom": -0.509, "energy_above_hull_meV_per_atom": 0, "band_gap_eV": 0.0, "states_at_fermi_level_per_eV_per_atom": 0.35, "unenhanced_sommerfeld_coefficient_mJ_per_K2_per_mol_of_atoms": 0.84, "density_g_per_cm3": 9.28, "volume_Å3_per_atom": 20.48, "magnetic_order_without_4f_moments": "none", "dimensions_of_bonding": 3, "is_polar": false, "nearest_neighbours_Å": {"Cu–In": 2.71, "Ho–Cu": 2.96}, "neighbours": {"Ho": "5 Cu (4 at 2.96 and 1 at 3.05 Å) and 6 In (2 at 3.14 and 4 at 3.29 Å)", "Cu1": "6 In at 2.71 Å and 3 Ho at 3.05 Å", "Cu2": "3 In at 2.81 Å and 6 Ho at 2.96 Å", "In": "4 Cu (2 at 2.71 and 2 at 2.81 Å), 6 Ho (2 at 3.14 and 4 at 3.29 Å) and 2 In at 3.30 Å"}, "shortest_distances_of_other_pairs_Å": {"Ho–Ho": 3.84, "Cu–Cu": 3.84}, "lowest_mixture_of_other_formulas": [{"formula": "Ho2CuIn3", "space_group": "P3m1", "share_of_atoms": 0.462, "formation_energy_eV_per_atom": -0.529, "structure_is_from": "the Materials Project"}, {"formula": "Ho2Cu2In", "space_group": "P4/mbm", "share_of_atoms": 0.385, "formation_energy_eV_per_atom": -0.46, "structure_is_by_analogy": true}, {"formula": "HoCu4In", "space_group": "F-43m", "share_of_atoms": 0.154, "formation_energy_eV_per_atom": -0.328, "structure_is_by_analogy": true}], "energy_above_that_mixture_meV_per_atom": -38}, "structure": {"cell": {"a": 7.445, "c": 3.84}, "sites": [["Ho", "3f", 0.4097, 0, 0], ["Cu", "1a", 0, 0, 0], ["Cu", "2d", "1/3", "2/3", 0.5], ["In", "3g", 0.7439, 0, 0.5]], "relaxed_in": "r²SCAN", "before_relaxation": {"source": "a calculated one from the Materials Project", "space_group": "P-62m", "cell": {"a": 7.396, "c": 3.907}, "sites": [["Ho", "3f", 0.41, 0, 0], ["Cu", "1a", 0, 0, 0], ["Cu", "2d", "1/3", "2/3", 0.5], ["In", "3g", 0.7453, 0, 0.5]]}}, "measured": ["The measured magnetic order is antiferromagnetic, by magnetic susceptibility (Szytuła et al., Chemistry of Metals and Alloys, 2008). The calculation holds the 4f electrons of Ho in the core, and so leaves out their moments.", "A real order can be non-collinear, or repeat over a longer distance than any of the few arrangements that are calculated."], "notes_on_the_results": {"notes": ["The relaxed crystal is itself among the listed phases, one from the Materials Project, and the Materials Project or the COD lists a sample in its space group.", "No lower state came from starting with parallel or opposed spins."]}, "run_times": {"relaxation_and_ground_state": ["The learned potential PET-OMat, first guess at the structure, which DFT may not use (9 atoms): 11 s on 4 vCPUs (AMD EPYC).", "Our DFT code, r²SCAN single point, 11 runs: from 12 s (9 atoms, 225 k-points, light settings) to 52 s (18 atoms, 5×5×5 k-mesh, spin-polarised, light settings) on 4 vCPUs (AMD EPYC), summing to 5.0 min.", "Our DFT code, r²SCAN single point, 3 runs (18 atoms, spin-polarised, light settings): from 26 s (5×5×5 k-mesh) to 37 s (162 k-points) on 16 vCPUs (AMD EPYC), summing to 97 s.", "Our DFT code, r²SCAN relaxation (9 atoms, 250 k-points, 11 steps): 50 s on 4 vCPUs (AMD EPYC).", "Our DFT code, r²SCAN relaxation (9 atoms, 637 k-points, 5 steps): 20 s on 16 vCPUs (AMD EPYC).", "Our DFT code, r²SCAN single point with band energies (9 atoms, 270 k-points, bands at 128 k-points): 16 s on 16 vCPUs (AMD EPYC).", "Together these used 60 vCPU-minutes."]}}